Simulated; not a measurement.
{"formula": "SrMgPdSn2", "space_group": "P4/nmm", "property": "plasma frequency and Fermi velocity", "method": {"name": "r²SCAN", "program": "The DFT code and BoltzTraP2 26.3.1", "known_error": "In our tests on 28 metals, its plasma frequencies missed the measured ones by 13% in the median and were mostly too high, most of all in the magnets Fe and FeSn, at 1.7 and 2.6 times the measured."}, "notes": ["BoltzTraP2 interpolated the bands from 216 irreducible k-points. The sums over the Fermi surface are at 300 K, without spin–orbit coupling. The plasma frequency is Drude's, unscreened. All electrons are taken to have one mean free path λ, which isn't calculated. Correlations that make electrons heavier are left out."], "values": {"plasma_frequency_eV": 4.27, "rms_fermi_velocity_1e5_m_per_s": 6.61, "resistivity_times_mean_free_path_1e-16_ohm_m2": 18.9, "lowest_plasma_frequency_eV": 3.4, "highest_plasma_frequency_eV": 4.64, "resistivity_times_mean_free_path_along_best_axis_1e-16_ohm_m2": 16.2, "resistivity_times_mean_free_path_along_worst_axis_1e-16_ohm_m2": 28.7}, "structure": {"origin_choice": 2, "cell": {"a": 4.652, "c": 11.728}, "sites": [["Sr", "2c", 0.25, 0.25, 0.2649], ["Mg", "2a", 0.75, 0.25, 0], ["Pd", "2c", 0.25, 0.25, 0.6194], ["Sn", "2b", 0.75, 0.25, 0.5], ["Sn", "2c", 0.25, 0.25, 0.8466]], "relaxed_in": "r²SCAN", "starting_structure": "a calculated one from the Open Quantum Materials Database"}, "ground_state": {"method": "r²SCAN", "program": "dft", "energy_above_hull_meV_per_atom": 8, "magnetic_order": "none"}, "notes_on_the_results": {"notes": ["The plasma frequency is 4.64 eV in the ab plane and 3.40 along c, with a root mean square of 4.27. On their own k-mesh, these sums have 0.40 states per eV and atom at the Fermi level.", "The resistivity times λ is 16.2 × 10⁻¹⁶ Ω m² in the ab plane and 28.7 along c, with a harmonic mean of 18.9."]}, "run_times": {"this_property": ["r²SCAN single point with band energies (10 atoms, 196 k-points, bands at 40 k-points): 19 s on 4 vCPUs (AMD EPYC).", "r²SCAN single point with band energies, 4 runs (10 atoms, 196 k-points): from 10 s (bands at 216 k-points) to 17 s (bands at 320 k-points) on 16 vCPUs (AMD EPYC), summing to 54 s.", "BoltzTraP2, band interpolation and Boltzmann transport, 3 runs (10 atoms, 6 bands): from 4 s (40 irreducible k-points) to 8 s (216 irreducible k-points) on 4 vCPUs (AMD EPYC), summing to 18 s.", "Together these used 17 vCPU-minutes."]}}